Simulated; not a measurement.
{"formula": "La5PSe4", "space_group": "I4/mmm", "property": "optical response and colour of a metal", "method": {"name": "r²SCAN+rVV10", "program": "dft", "known_error": "In our tests on 21 metals, its reflectance near 633 nm missed the measured one by 4 percentage points in the median, but by 19 to 28 in copper, TiN and AuAl₂, and in an earlier test by 38 in VN."}, "notes": ["The spectrum is that of independent particles, without local fields or spin–orbit coupling. The free electrons' damping isn't calculated, but taken as 0.1 eV. The transitions between bands are smeared by 0.1 eV, and their lifetimes, which would smooth peaks and dips, are left out.", "A reflectance is a flat surface's at normal incidence, and the colour is that of its mirror reflection in daylight. They and ε are means over polarisations. The film is free-standing and has that mean ε, and the sunlight is AM1.5G. The sphere is far smaller than the wavelength, and a value for a range is a mean over photon energy. The dip is the lowest clear local minimum from 390 to 750 nm, and its place is only rough.", "r²SCAN+rVV10 misplaces the f levels of La, so the transitions from or to them are unreliable.", "The lowest plasmon is taken as the first energy at which ε₁ rises through zero with an ε₂ under 2, or under 5 if that zero is sharp. The strongest peak of energy loss can lie far higher. Over 8 eV ε₁ often grazes zero, so the plasmon can be many eV wide, and another zero could have counted. Its energy hasn't been tested against measurement."], "structure": {"cell": {"a": 4.293, "c": 30.365}, "sites": [["La", "2a", 0, 0, 0], ["La", "4e", 0, 0, 0.2014], ["La", "4e", 0, 0, 0.4033], ["P", "2b", 0, 0, 0.5], ["Se", "4e", 0, 0, 0.1006], ["Se", "4e", 0, 0, 0.3016]], "relaxed_in": "r²SCAN+rVV10", "starting_structure": "a calculated one from the Alexandria database"}, "values": {"unscreened_plasma_energy_of_free_electrons_eV": 4.57, "least_unscreened_plasma_energy_over_polarisations_eV": 4.06, "polarisation_of_plasmon_and_onset": "across c", "lowest_plasmon_eV": 11.38, "interband_onset_eV": null, "reflectance_percent": {"450 nm": 19, "550 nm": 17, "633 nm": 16, "650 nm": 17}, "permittivity_at_633_nm": {"ε1": 1.0, "ε2": 2.6}, "dip_in_reflectance": {"wavelength_nm": 590, "reflectance_percent": 15}, "interband_ε2": {"0.5 eV": 18, "0.75 eV": 4.6, "1 eV": 2.2, "1.25 eV": 1.5, "1.5 eV": 1.4, "2 eV": 2.4, "3 eV": 3.0, "5 eV": 7.0}, "colour_CIELAB": {"L*": 48, "a*": -3, "b*": -4, "C*": 5}, "sunlight_absorbed_by_an_opaque_piece_percent": 50, "daylight_through_a_10_nm_film_percent": 71, "width_of_hyperbolic_range_eV": 0.0, "absorption_of_a_small_sphere_in_water_um2_per_um3": {"400 to 700 nm": 19, "700 to 1350 nm": 27}, "mean_interband_ε2_from_800_to_2500_nm": 3.8}, "ground_state": {"method": "r²SCAN+rVV10", "program": "dft", "energy_above_hull_meV_per_atom": 15, "magnetic_order": "none"}, "notes_on_the_results": {"notes": ["The free electrons' plasma energy is 4.57 eV (4.8 across c and 4.1 along c). The plasmon is given for light polarised across c, where the crystal conducts best. That polarisation's ε₁ first rises through zero at 1.82 eV, but with an ε₂ of 2.3 that is too damped to count as a plasmon. With such a loss a zero counts only if its width is under a fifth of its energy, and this one's width is 0.52 eV. The lowest zero that is sharp, or has little loss, is the plasmon at 11.38 eV.", "Up to 8 eV, the mean ε₂ of the transitions between bands has local peaks of 3.7 at 2.6 eV and 8.4 at 5.7 eV. For light polarised across c, the ε₂ of the transitions between bands is already over 1 at 0.3 eV, the lowest energy that is looked at, so no onset is given. A clear window, in which it stays under 1 just above the plasmon, is looked for only where the plasmon lies under 5 eV.", "Between 0.5 and 5 eV, a small sphere of it in water absorbs with its most prominent peak at 1.55 eV, where its cross-section for each volume is 84 μm² per μm³ and ε is −3.5 + 1.9i. The sphere's plasmon needs ε₁ near −3.5 and a small ε₂.", "From 6.47 eV to 6.81 eV, ε₁ is negative for one polarisation and positive for another, and that is the widest of several such stretches. But to count as hyperbolic it has to be larger in size than ε₂ in both, and no such range is 0.05 eV wide. Within that stretch it comes nearest at 6.52 eV, where ε is 1.4 + 7.8i across c and −0.15 + 7.4i along c."]}, "run_times": {"this_property": ["r²SCAN+rVV10 single point with independent-particle optics (10 atoms, 200 k-points, 202 bands, k·p interpolation between the k-points): 2.5 min on 4 vCPUs (AMD EPYC)."]}}